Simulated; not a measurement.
{"formula": "Bi4Te3S3", "space_group": "R3m", "property": "point defect", "of": {"defect": "S vacancy", "site": ["S", "3a", 0, 0, 0.689]}, "method": {"name": "DD-RSH-CAM supercell at one k-point, with the atoms held where r²SCAN+rVV10 left them after a search in PBEsol, and corrected for its size", "program": "VASP 6.6.1, with our DFT code for the band gap and the permittivities, and pydefect 0.10.1 for the correction", "known_error": "Seven anion vacancies' levels were 0.2 eV from measured ones on average."}, "notes": ["The remaining notes are on the crystal's structure and ground state.", "Without spin–orbit coupling, the gap in r²SCAN+rVV10 of a compound of Pb, Bi or Po can be far wider than the real one, as it is in PbTe and Bi₂Te₃.", "With spin–orbit coupling a gap in r²SCAN+rVV10 is usually too narrow, so it needn't be nearer the real one than the gap without."], "caution": "Some of these results are doubtful; see the notes after them.", "structure": {"cell": {"a": 4.197, "c": 59.633}, "sites": [["Bi", "3a", 0, 0, 0], ["Bi", "3a", 0, 0, 0.1013], ["Bi", "3a", 0, 0, 0.4937], ["Bi", "3a", 0, 0, 0.6072], ["Te", "3a", 0, 0, 0.1907], ["Te", "3a", 0, 0, 0.4046], ["Te", "3a", 0, 0, 0.9103], ["S", "3a", 0, 0, 0.3038], ["S", "3a", 0, 0, 0.689], ["S", "3a", 0, 0, 0.7979]], "relaxed_in": "r²SCAN+rVV10", "starting_structure": "a calculated one from the Materials Project"}, "values": {"host_band_gap_eV": 0.64, "stable_charges": null, "transition_levels": [{"charges": "+2/+1", "above_valence_band_eV": null, "below_conduction_band_eV": null}, {"charges": "+1/0", "above_valence_band_eV": null, "below_conduction_band_eV": null}]}, "ground_state": {"method": "r²SCAN+rVV10", "program": "our DFT code", "energy_above_hull_meV_per_atom": 14, "magnetic_order": "none"}, "notes_on_the_results": {"notes": ["Charges from +2 to 0 were calculated, in a supercell of 70 atoms whose images lie 11.1 Å apart. There, at one mean-value k-point, away from Γ, VASP relaxed ten defect structures with PBEsol, and then, with r²SCAN+rVV10, the best at each charge that the defect held. A relaxation stops, often at its first step in the second functional, once it is predicted to gain under 4 meV more in the first or 8 meV in the second, and that gain is counted. One that runs out of steps may have up to 50 meV left. The size correction (after Kumagai and Oba) uses a static permittivity taken as 16 to 94 by axis. In our DFT code's perturbation theory with r²SCAN a polar vibration is too near zero in frequency to fix the permittivity, and that vibration is taken as real and very soft. Of three sites it is on the one that is lowest at a charge of +2, by 0.17 and 0.59 eV in PBEsol. Its other charges were started only there, and on another site its levels may differ.", "VASP then ran DD-RSH-CAM on three of the defect's structures and on the perfect cell, with the atoms held. Those are the states that were stable in r²SCAN or might become so, and the hybrid hasn't tested any other charge. The valence-band top is the perfect cell's highest level, moved by r²SCAN's step from its k-point to the true top, and the gap of 0.6 eV is DD-RSH-CAM's by our DFT code. Spin–orbit coupling is left out, and may narrow that gap by up to about 1 eV. DD-RSH-CAM's share of exact exchange falls from 100% at short range to 6% at long range, which is the inverse of the crystal's electronic permittivity, and is half way between at 0.4 Å.", "As the Fermi level rises through the gap, the defect's charge seems to go from +2 to +1, then 0. (+2/+1) isn't settled: at a charge of +1, not every starting structure settled in the search for a distortion that traps its electron. (+1/0) isn't settled: at a charge of +1, not every starting structure settled in the search for a distortion that traps its electron. It isn't known whether the defect can turn negative.", "Counting from the valence-band top, the study from r²SCAN+rVV10's energies, in HSE06's gap of 0.7 eV, has (+2/0) unsettled at 0.69 eV.", "At a charge of +2, its 3 nearest Bi (at first 2.77 Å away) move about 0.25 Å outwards.", "These further numbers aren't settled. By DD-RSH-CAM's own states, at +2, +1 and 0, (+1/0) lies 0.02 eV inside the conduction band, and (+2/+1) lies 0.26 eV inside the conduction band."]}, "run_times": {"this_property": ["Our DFT code, r²SCAN DFPT permittivity and Born charges with their ground state (10 atoms, 169 k-points, 392-point k-mesh for the density and further k-points of its own for the field's response): 48 min on 4 vCPUs (AMD EPYC 7R43).", "Our DFT code, RPA@r²SCAN dielectric matrix at one q-point with its ground state (10 atoms, 4 k-points, 1,265 empty bands, 150 eV screening cutoff): 23 s on 16 vCPUs (AMD EPYC).", "Our DFT code, DD-RSH-CAM single point (10 atoms, 49 k-points): 38 s on 16 vCPUs (AMD EPYC).", "Our DFT code, DD-RSH-CAM's screened stand-in single point with band energies (10 atoms, 49 k-points, bands at 1 k-point): 79 s on 16 vCPUs (AMD EPYC).", "Our DFT code, r²SCAN single point, 2 runs (10 atoms): 12 s (49 k-points) and 20 s (169 k-points) on 4 vCPUs (AMD EPYC).", "Our DFT code, r²SCAN single point with band energies, 4 runs (10 atoms, 100 k-points): from 13 s (bands at 7 k-points) to 35 s (bands at 55 k-points) on 4 vCPUs, summing to 88 s.", "Our DFT code, HSE06 single point (10 atoms, 49 k-points): 60 s on 16 vCPUs (AMD EPYC).", "Our DFT code, r²SCAN DFPT Γ-point phonons, permittivity and Born charges with their ground state (10 atoms, 169 k-points, 392-point k-mesh for the density and further k-points of its own for the field's response): 6.1 min on 16 vCPUs (Intel Xeon).", "pydefect, finite-size charge corrections, 10 runs: 2 to 5 s each on 4 vCPUs (AMD EPYC), summing to 34 s.", "Its runs, timed or not, include those on the perfect crystal, and the semilocal search for the defect's structures."]}}